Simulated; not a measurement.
{"formula": "Rb2AgIrCl6", "space_group": "Fm-3m", "property": "refractive index and optical absorption", "method": {"name": "r²SCAN+rVV10 by independent particles, moved to HSE06's gap, without excitons, local fields, phonons or spin–orbit coupling", "program": "dft", "known_error": "In our tests on 54 crystals with direct gaps over 1.2 eV, it missed the refractive index measured below the gap by 3% on average, while Abbe numbers were about a quarter too high, and absorption near the edge was often only half the measured."}, "notes": ["The onsets share the error of HSE06's gap. We have no test on such crystals, and in our tests on nine compounds of Pd, Pt or Ir without moments, none an oxide, fluoride or chloride, HSE06 missed the measured gap by 0.3 eV on average, either way.", "The remaining notes are on the crystal's structure and ground state.", "r²SCAN+rVV10 puts Cu's and Ag's filled d levels too high, so such a compound's gap is typically 1 to 2 eV too narrow, and can close.", "With spin–orbit coupling a gap in r²SCAN+rVV10 is usually too narrow, so it needn't be nearer the real one than the gap without."], "caution": "Some of these results are doubtful; see the notes after them.", "values": {"refractive_index_at_long_wavelengths": 2.01, "electronic_permittivity": 4.03, "refractive_index_at_589_nm": 2.09, "abbe_number": null, "onset_of_direct_absorption_at_1_per_μm_eV": 3.76, "onset_above_band_gap_eV": 1.56, "onset_of_direct_absorption_at_10_per_μm_eV": 4.12, "direct_absorption_at_589_nm_per_μm": 0, "efficiency_of_an_ideal_solar_cell_0.5_μm_thick_by_direct_absorption_percent": 2.9}, "structure": {"cell": {"a": 9.998}, "sites": [["Rb", "8c", 0.25, 0.25, 0.25], ["Ag", "4a", 0, 0, 0], ["Ir", "4b", 0.5, 0.5, 0.5], ["Cl", "24e", 0.2639, 0, 0]], "relaxed_in": "r²SCAN+rVV10", "starting_structure": "a calculated one from the Alexandria database"}, "ground_state": {"method": "r²SCAN+rVV10", "program": "dft", "energy_above_hull_meV_per_atom": 0, "magnetic_order": "none"}, "notes_on_the_results": {"notes": ["Every transition is moved up by 1.12 eV, which makes the least direct gap 2.20 eV, as in HSE06. That is also its band gap.", "The transition across r²SCAN+rVV10's least direct gap, at X, is forbidden or nearly so: its Kane energy 2|p|²/m is under 0.01 eV. The first transition at that point whose mean Kane energy is 1 eV or more lies 2.21 eV higher.", "Direct absorption that is under 1 per μm, but can still matter in a thick piece, begins at the least direct gap of 2.20 eV.", "Up to 9 eV, the mean ε₂, smoothed by 0.1 eV, has peaks of 7.1 at 4.3 eV, 2.0 at 6.9 eV and 2.9 at 8.5 eV.", "The index rises by 0.0772 from 656 to 486 nm, for an Abbe number of 14.2, which doesn't count, since the crystal absorbs at or near those wavelengths.", "Sunlight (AM1.5G) offers 10.6 mA/cm² above the band gap of 2.20 eV, of which a film 500 nm thick on a mirror, with no reflection at its front, absorbs 1.7. With only the radiative loss of a perfect absorber with that gap, a film's efficiency would be 2.9%. That is as uncertain as the absorption near the edge.", "The shift exceeds the gap that it corrects, so the strength of the absorption near the edge is uncertain. If p, d or f levels of Ir form a band edge, spin–orbit coupling mixes them, which can brighten a weak or forbidden transition, though not one that parity forbids.", "Spin–orbit coupling, which is left out, narrows the least direct gap by 0.15 eV, and may move the onsets by as much. The absorption at 589 nm could then be much stronger."]}, "run_times": {"this_property": ["HSE06 single point (10 atoms, 4×4×4 k-mesh): 9 s on 16 vCPUs (AMD EPYC).", "r²SCAN+rVV10 single point with independent-particle optics (10 atoms, 4×4×4 k-mesh, 99 bands, k·p interpolation between the k-points): 30 s on 4 vCPUs (Intel Xeon).", "r²SCAN+rVV10 single point with independent-particle optics (10 atoms, 4×4×4 k-mesh, 1 k-point for the optics, 21 empty bands): 19 s on 4 vCPUs (Intel Xeon).", "Together these used 5.7 vCPU-minutes."]}}